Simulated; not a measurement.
{"formula": "Sc4CuAu2Zn", "space_group": "R-3m", "property": "optical response and colour of a metal", "method": {"name": "r²SCAN", "program": "dft", "known_error": "In our tests on 21 metals, its reflectance near 633 nm missed the measured one by 4 percentage points in the median, but by 19 to 28 in copper, TiN and AuAl₂, and in an earlier test by 38 in VN."}, "notes": ["The spectrum is that of independent particles, without local fields or spin–orbit coupling. The free electrons' damping isn't calculated, but taken as 0.1 eV. The transitions between bands are smeared by 0.1 eV, and their lifetimes, which would smooth peaks and dips, are left out.", "A reflectance is a flat surface's at normal incidence, and the colour is that of its mirror reflection in daylight. They and ε are means over polarisations. The film is free-standing and has that mean ε, and the sunlight is AM1.5G. The sphere is far smaller than the wavelength, and a value for a range is a mean over photon energy. The dip is the lowest clear local minimum from 390 to 750 nm, and its place is only rough.", "r²SCAN puts the filled d bands of Au too high, so any transitions from them begin too low, in a true metal by some tenths of an eV.", "The lowest plasmon is taken as the first energy at which ε₁ rises through zero with an ε₂ under 2, or under 5 if that zero is sharp. The strongest peak of energy loss can lie far higher. Over 8 eV ε₁ often grazes zero, so the plasmon can be many eV wide, and another zero could have counted. Its energy hasn't been tested against measurement."], "structure": {"cell": {"a": 4.722, "c": 23.098}, "sites": [["Sc", "6c", 0, 0, 0.1227], ["Sc", "6c", 0, 0, 0.373], ["Cu", "3a", 0, 0, 0], ["Au", "6c", 0, 0, 0.2478], ["Zn", "3b", 0, 0, 0.5]], "relaxed_in": "r²SCAN", "starting_structure": "a calculated one from the Alexandria database"}, "values": {"unscreened_plasma_energy_of_free_electrons_eV": 4.29, "least_unscreened_plasma_energy_over_polarisations_eV": 4.19, "polarisation_of_plasmon_and_onset": "none, as they are those of the mean ε", "lowest_plasmon_eV": 12.49, "interband_onset_eV": null, "reflectance_percent": {"450 nm": 35, "550 nm": 33, "633 nm": 41, "650 nm": 43}, "permittivity_at_633_nm": {"ε1": -1.1, "ε2": 7.8}, "dip_in_reflectance": {"wavelength_nm": 520, "reflectance_percent": 31}, "interband_ε2": {"0.5 eV": 81, "0.75 eV": 27, "1 eV": 11, "1.25 eV": 8.4, "1.5 eV": 8.0, "2 eV": 7.4, "3 eV": 8.7, "5 eV": 7.8}, "plasmonic_quality_−ε1/ε2_at_633_nm": 0.14, "colour_CIELAB": {"L*": 65, "a*": 8, "b*": -1, "C*": 8}, "sunlight_absorbed_by_an_opaque_piece_percent": 45, "daylight_through_a_10_nm_film_percent": 50, "width_of_hyperbolic_range_eV": 0.0, "absorption_of_a_small_sphere_in_water_um2_per_um3": {"400 to 700 nm": 22, "700 to 1350 nm": 11}, "mean_interband_ε2_from_800_to_2500_nm": 20}, "ground_state": {"method": "r²SCAN", "program": "dft", "energy_above_hull_meV_per_atom": 10, "magnetic_order": "none"}, "notes_on_the_results": {"notes": ["The free electrons' plasma energy is 4.29 eV (4.3 across c and 4.2 along c). The mean ε₁ first rises through zero at 2.07 eV, but with an ε₂ of 7.4 that is too damped to count as a plasmon. The lowest zero that is sharp, or has little loss, is the plasmon at 12.49 eV.", "Up to 8 eV, the mean ε₂ of the transitions between bands has local peaks of 9.5 at 3.9 eV, 12 at 5.8 eV and 7.9 at 6.9 eV. It is already over 1 at 0.3 eV, the lowest energy that is looked at, so no onset is given. A clear window, in which it stays under 1 just above the plasmon, is looked for only where the plasmon lies under 5 eV.", "Between 0.5 and 5 eV, a small sphere of it in water absorbs with its most prominent peak at 2.00 eV, where its cross-section for each volume is 25 μm² per μm³ and ε is −0.63 + 7.5i for the polarisation that absorbs most. By 5 eV that cross-section has risen further, to 44. The sphere's plasmon needs ε₁ near −3.5 and a small ε₂."]}, "run_times": {"this_property": ["r²SCAN single point with independent-particle optics (8 atoms, 500 k-points, 122 bands, k·p interpolation between the k-points): 70 s on 4 vCPUs (AMD EPYC)."]}}